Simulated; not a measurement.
{"fragment": "Ru(CH3CH(CH2)CH3)Cl3", "formula": "RuC4H9Cl3", "abbreviations": {"CH3CH(CH2)CH3": "isobutyl, C4H9"}, "face": "RuAl(100)", "about": "Part of a network of reactions for the thermal atomic layer deposition of RuAl on itself. The slab was cut from the crystal at rev-vdW-DF2's lattice (a = 2.993 Å), and is 8.8 Å thick, with its lowest 57% of atoms held and Al outermost. In rev-vdW-DF2 it had the lowest surface energy of 8 endings of 5 low-index faces that aren't polar, each in its smallest cell, at chemical potentials midway between those of the film's equilibria with its two neighbouring solids. In rev-vdW-DF2's tests of this slab with Cl, CO and an adatom, a finer k-mesh than the energies' moved an energy of adsorption by up to 0.02 eV (0.9%), a wider cell (where the site was the same) by 0.02 eV (0.9%), and more held layers by 0.02 eV (1.2%), where the percentages are of those energies' mean size.", "method": "Plane-wave PAW DFT. rev-vdW-DF2 made the structures and vibrations, from starts that learned potentials proposed, and r²SCAN+rVV10, optB88-vdW and RPBE are single points on those structures. optB88-vdW is close kin to rev-vdW-DF2, so their agreement shows little, and RPBE has no dispersion, so it binds large fragments too weakly. A star marks what is adsorbed. Each fragment is alone in its cell on a clean face, where a film that grows is crowded and rough. Energies are electronic, with no zero-point energy unless they say so. The slab is Al48Ru36, with its lowest 48 atoms held, in a cell of 1.07 nm² by 27.5 Å, with a dipole correction. Its k-mesh is 2×2 shifted for structures and 3×3 for energies, which are extrapolated from a Gaussian smearing of 0.2 eV. Each energy had a search for lower electronic states. rev-vdW-DF2's also tested for a magnet, and the other methods have spin only where it found one. Free molecules and solids were relaxed in rev-vdW-DF2 too, in cells and meshes of their own, and each method has one cutoff for them and the slab. Atoms count as bonded within 1.22 times the sum of their covalent radii plus 0.1 Å, and hollows of different stacking aren't told apart. Wavenumbers are with the slab held still, so by the reduced mass the stretch of a bond to one of its atoms is too low, by up to about half where that atom is much the lighter.", "search": "The learned potential PET-MAD relaxed 112 starts, which were made by docking it at random sites. It then tried 96 changes to the lowest. Another learned potential relaxed 144 more starts. DFT relaxed 4 of the proposed structures.", "known_errors": ["Against 9 binding energies of H, O and small molecules on Ru, Rh and Ir, derived from measurements, the mean absolute error was 0.33 eV (29% of the mean size) in rev-vdW-DF2, 0.49 (43%) in r²SCAN+rVV10, 0.33 (29%) in optB88-vdW and 0.29 (25%) in RPBE. In rev-vdW-DF2, all of them were too strong. RPBE's error is mostly that of NH₃ and two alkanes, which it binds too weakly or not at all. In rev-vdW-DF2, 7 differences between them of over 0.2 eV (0.61 on average) were 25% off, and 100% had the right sign. So rev-vdW-DF2 missed our pass mark (0.2 eV and 25%, with differences under 50% off and 85% right in sign). Trends between faces are barely tested. No measured case had a halogen, a precursor or a large ligand, or was on Mo or a compound.", "In all 26 whole reactions that were checked against tabulated enthalpies (of metal halides, carbonyls and RuO₄), all four methods put the way from the gaseous precursor to the film too far uphill, by a mean 1.6 to 1.9 eV a molecule (47% to 57% of the mean size). Their spread doesn't show this error, and how it's shared among the steps is unknown.", "A random 75 early fragments were searched again, about three times as hard and from another seed. In rev-vdW-DF2 that found a state over 0.1 eV lower (3% of a mean formation energy) in 6 of them, by at most 0.8 eV. The larger ones among them had had about 50 to 65 starts on PET-MAD, where later ones have 112."], "first_starts_that_became_something_else_on_PET-MAD": {"Ru(CH3CH(CH2)CH3)Cl2* + Cl*": 9, "RuH(CH3C(CH2)CH3)Cl3*": 3}, "formation_energy_eV": {"reaction": "Ru(solid) + 4 CH4(g) + 3 HCl(g) → Ru(CH3CH(CH2)CH3)Cl3* + 5 H2(g)", "rev-vdW-DF2": -1.7, "r²SCAN+rVV10": -1.69, "optB88-vdW": -2.05, "RPBE": 0.36, "range": "2.41 eV, 166% of their mean size (0.36 eV without RPBE)", "signs": "differ, but only by RPBE's"}, "in_rev-vdW-DF2": {"bonded": "Ru to 4 Al; C to 1 Al; Cl to 1 Al (×3)", "bonds_to_the_slab_Å": {"Ru1–Al(s)": [2.51, 2.89, 2.91, 3.15], "C2–Al(s)": [2.52], "Cl15–Al(s)": [2.27], "Cl16–Al(s)": [2.27], "Cl17–Al(s)": [2.27]}, "own_bonds_Å": {"Ru1–C2": 2.12, "Ru1–C5": 2.49, "C2–C5": 1.52, "Ru1–H6": 1.96, "C5–H6": 1.17, "C5–C7": 1.53, "C5–C11": 1.53, "Ru1–Cl15": 2.42, "Ru1–Cl16": 2.54, "Ru1–Cl17": 2.42}, "bader_charge_e": -2.43, "bader_charges_e": {"Ru1": 0.05, "C2": -0.27, "C5": 0.04, "C7": 0.03, "C11": 0.03, "Cl15": -0.73, "Cl16": -0.77, "Cl17": -0.73}, "work_function_eV": {"clean": 3.36, "with_it": 3.81}, "largest_move_of_a_slab_atom_Å": 0.19, "poses_and_their_eV_above_it_on_the_structures_mesh": [["Ru to 4 Al; C to 1 Al; Cl to 1 Al (×3)", 0.0], ["Ru to 4 Al; C to 1 Al; Cl to 1 Al (×3)", 0.17], ["Ru to 3 Al; Cl to 1 Al (×3)", 0.18], ["Ru to 4 Al; C to 1 Al; Cl to 1 Al (×3)", 0.33]], "structure_Å": "Ru1 0.00 0.00 2.05; C2 0.41 -1.98 2.68; H3 -0.34 -2.76 2.49; H4 1.42 -2.38 2.49; C5 0.29 -1.40 4.09; H6 0.05 -0.26 3.99; C7 1.59 -1.47 4.90; H8 1.80 -2.52 5.14; H9 1.49 -0.91 5.84; H10 2.44 -1.07 4.34; C11 -0.88 -1.98 4.89; H12 -0.66 -3.03 5.14; H13 -1.03 -1.43 5.83; H14 -1.82 -1.95 4.32; Cl15 -2.38 -0.34 2.36; Cl16 -0.51 2.46 2.44; Cl17 2.32 0.62 2.36; Al(s) 0.32 -1.65 0.19; Al(s) -0.51 2.48 0.17; Al(s) 2.00 0.79 0.12; Al(s) -2.18 -0.04 0.12"}, "run_times": ["a search for a fragment's poses with the learned potential PET-MAD (101 atoms): 792 s on 16 vCPUs (Intel Xeon).", "relaxations with a learned potential, and not DFT (101 atoms): 33 s on one shared H100.", "rev-vdW-DF2 relaxation of a slab, 5 runs (84 to 101 atoms): 28 to 297 s each on 16 vCPUs (AMD EPYC).", "rev-vdW-DF2 single point on a slab, with a search for lower electronic states, 3 runs (84 to 101 atoms): 16 to 236 s each on 16 vCPUs (AMD EPYC).", "r²SCAN+rVV10 single point on a slab, with a search for lower electronic states, 2 runs (84 to 101 atoms): 105 to 532 s each on 16 vCPUs (AMD EPYC, Intel Xeon).", "optB88-vdW single point on a slab, with a search for lower electronic states, 2 runs (84 to 101 atoms): 30 to 126 s each on 16 vCPUs (AMD EPYC, Intel Xeon).", "RPBE single point on a slab, with a search for lower electronic states, 2 runs (84 to 101 atoms): 25 to 106 s each on 16 vCPUs (AMD EPYC, Intel Xeon).", "rev-vdW-DF2 force constants of an adsorbate by finite differences in the DFT code, 3 runs (101 atoms): 426 to 702 s each on 16 vCPUs (AMD EPYC, Intel Xeon)."]}